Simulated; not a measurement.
{"formula": "RbCl", "space_group": "Fm-3m", "property": "sound speeds, the Debye temperature, and rough estimates of the thermal conductivity", "method": {"name": "Christoffel's equation for sound, starting from the crystal as relaxed in BEEF-vdW", "program": "VASP 6.6.1", "run_in": "BEEF-vdW", "by_quantity": ["Debye temperature, longitudinal speed of sound, transverse speed of sound: BEEF-vdW, from the elastic constants"], "in_general": "The elastic constants, from strained cells in the ground state's own method, give the speeds and the Debye temperature. Cahill's model gives the conductivity of a glass, and Slack's formula a rough one for the crystal, with no scattering calculated and the anharmonicity guessed from Poisson's ratio. In our test on 51 measured crystals, with r²SCAN's elastic constants, Slack's was typically off by a factor of 2.6, either way. The ground state's own program gives the stresses. Our own scripts fit the elastic constants to them, and apply the published formulas."}, "structure": {"cell": {"a": 6.764}, "sites": [["Rb", "4a", 0, 0, 0], ["Cl", "4b", 0.5, 0.5, 0.5]], "relaxed_in": "BEEF-vdW", "starting_structure": "a measured one from the Crystallography Open Database"}, "values": {"longitudinal_sound_speed_of_a_polycrystal_in_km/s": 3.06, "shear_sound_speed_of_a_polycrystal_in_km/s": 1.72, "Debye_mean_of_the_sound_speeds_in_km/s": 1.86, "highest_sound_speed_in_any_direction_in_km/s": 3.54, "lowest_sound_speed_in_any_direction_in_km/s": 1.39, "acoustic_impedance_of_a_polycrystal_in_MRayl": 7.9, "Debye_temperature_from_the_elastic_constants_in_K": 164, "least_lattice_thermal_conductivity_at_300_K_by_Cahill's_model_in_W/(m_K)": 0.31, "lattice_thermal_conductivity_at_300_K_by_Slack's_formula_in_W/(m_K)": 2.3}, "notes_on_the_results": {"notes": ["Sound, from the elastic constants by VASP's BEEF-vdW: in a polycrystal 3.06 km/s lengthwise and 1.72 in shear, from a bulk modulus of 14.1 GPa, a shear modulus of 7.6 GPa and a density of 2.60 g/cm³. Its acoustic impedance is 7.9 MRayl.", "The three waves' speeds in km/s are 3.54, 1.39 and 1.39 along a. Over all directions they range from 1.39 to 3.54.", "Debye temperature: 164 K, from a mean speed of 1.86 km/s, which is over the single crystal's directions and weights the slowest waves most.", "Cahill's model gives 0.31 W/(m K) at 300 K for the conductivity that its lattice would have as a glass, which is roughly the least that it could have.", "Slack's formula gives 2.3 W/(m K) at 300 K, for 2 atoms in the primitive cell and a Grüneisen parameter of 1.60, which is only guessed from Poisson's ratio, 0.27. No scattering of phonons was calculated."]}, "run_times": {"this_calculation": ["The learned potential PET-OMat, finite-difference Hessian to precondition DFT's relaxation, 2 runs (2 atoms): 1 s each on 4 vCPUs (AMD EPYC).", "VASP, BEEF-vdW relaxation in a fixed cell for the elastic constants, 2 runs (2 atoms, 6×6×6 k-mesh, 1 step): 24 to 36 s each on 16 vCPUs.", "Together these used 16 vCPU-minutes."]}}